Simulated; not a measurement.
{"series": "Knocking atoms off a rearranged form of amorphous InGaZnO₄ with OH, then modified (added HCl: 6 in the cell, or 5.2 per nm²), along the normal", "what_changes": "the kicked atoms", "about": "These values are gathered from the members' own records, and the series may have further members that aren't given here. A pair of members is compared in the methods that have both. The methods disagree on it if two put it in opposite orders, each by more than any stated margin, and it's otherwise too close to tell if one is within that margin. Signs are counted likewise. A percentage is null where the mean size is within the margin. Agreement between methods doesn't show that they're right.", "quantities": [{"quantity": "the least kick that takes it off, in eV", "methods_and_checks": ["Molecular dynamics in r²SCAN in VASP, on few k-points, with each threshold found to within 3%. Where surfaces are compared, each has one site, chosen for its few bonds to the host, and beside a foreign atom if any is. It needn't be the easiest site. A group's atoms all get the same velocity, and the threshold for a recoil of just one of them could be quite different. A sample was searched again in other functionals. Three thresholds in r²SCAN were checked against electron-beam damage. A threshold's largest part is the energy to free an atom, which was checked by 24 elements' cohesive energies, without zero-point or spin–orbit terms. In r²SCAN those are a mean of 0.36 eV (6%) off, and the differences between elements 0.51 eV (25%), of which 94% have the right sign. The three thresholds meet the marks that were set beforehand, and those differences miss theirs, of 20%. Neither check has a surface of this sort, so it's unchecked."], "members": [{"member": "GaCl from atom 98, with 5 bonds to O and Zn", "note": "GaCl₂OZn(OH) leaves. Its own record lists doubts.", "r²SCAN": 10.5}, {"member": "H₂O from atom 100, with 0 bonds to the rest", "r²SCAN": 1.11}, {"member": "ZnCl from atom 95, with 3 bonds to Cl and O", "note": "ZnCl₂ leaves. Its own record lists doubts.", "r²SCAN": 4.11}]}, {"quantity": "the frozen removal energy, in eV", "methods_and_checks": ["In VASP, on few k-points. The energy to take the kicked atoms far away with every atom frozen, theirs and the slab's, as single points on the r²SCAN structure. The slab and the free atoms are each neutral, and each the lowest that a few starting spins led to. The other methods start from r²SCAN's electronic states, and only rVV10 has long-range dispersion. Nothing relaxes, so it's more than a desorption energy. It can't be measured."], "members": [{"member": "GaCl from atom 98, with 5 bonds to O and Zn", "note": "Its own record lists doubts.", "r²SCAN": 9.36, "r²SCAN+rVV10": 9.74, "PBEsol": 9.06, "RPBE": 7.03, "HSE06": 9.51}, {"member": "H₂O from atom 100, with 0 bonds to the rest", "r²SCAN": 1.2, "r²SCAN+rVV10": 1.31, "PBEsol": 1.26, "RPBE": 0.72, "HSE06": 1.08}, {"member": "ZnCl from atom 95, with 3 bonds to Cl and O", "note": "Its own record lists doubts.", "r²SCAN": 6.12, "r²SCAN+rVV10": 6.36, "PBEsol": 5.99, "RPBE": 4.83, "HSE06": 6.19}], "agreement": {"margin": 0.1, "all methods": {"on_each_member's_sign": {"agree": 3, "disagree": 0}, "on_each_pair's_order": {"agree": 3, "disagree": 0}}, "r²SCAN+rVV10 against r²SCAN": {"on_each_member's_sign": {"agree": 3, "disagree": 0}, "on_each_pair's_order": {"agree": 3, "disagree": 0}, "mean_difference": 0.243, "mean_absolute_difference_as_percent_of_the_mean_size": 4.4, "mean_absolute_difference_in_changes_between_members_as_percent_of_their_mean_size": 3.3}, "PBEsol against r²SCAN": {"on_each_member's_sign": {"agree": 3, "disagree": 0}, "on_each_pair's_order": {"agree": 3, "disagree": 0}, "mean_difference": -0.123, "mean_absolute_difference_as_percent_of_the_mean_size": 2.9, "mean_absolute_difference_in_changes_between_members_as_percent_of_their_mean_size": 4.4}, "RPBE against r²SCAN": {"on_each_member's_sign": {"agree": 3, "disagree": 0}, "on_each_pair's_order": {"agree": 3, "disagree": 0}, "mean_difference": -1.37, "mean_absolute_difference_as_percent_of_the_mean_size": 24.6, "mean_absolute_difference_in_changes_between_members_as_percent_of_their_mean_size": 22.7}, "HSE06 against r²SCAN": {"on_each_member's_sign": {"agree": 3, "disagree": 0}, "on_each_pair's_order": {"agree": 3, "disagree": 0}, "mean_difference": 0.0333, "mean_absolute_difference_as_percent_of_the_mean_size": 2.0, "mean_absolute_difference_in_changes_between_members_as_percent_of_their_mean_size": 3.3}}}]}